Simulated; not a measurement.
{"step": "Ir(EtCp)(chd)* → Ir(cyclo[CH2CHCHCHCHCH])(EtCp)* + H*", "covered_by": "NH*, 6 in the cell, or 3.7 a nm²", "abbreviations": {"EtCp": "ethylcyclopentadienyl, C7H9", "chd": "1,3-cyclohexadiene, C6H8"}, "face": "Ir(111)", "about": "Part of a network of reactions for the thermal atomic layer deposition of Ir on itself. The slab was cut from the crystal at rev-vdW-DF2's lattice (a = 3.859 Å), and is 11.1 Å thick, with its lowest 67% of atoms held. In rev-vdW-DF2's tests of this slab with Cl, CO and an adatom, a finer k-mesh than the energies' moved an energy of adsorption by up to 0.02 eV (1.0%), a wider cell (where the site was the same) by 0.05 eV (2.3%), and more held layers by 0.06 eV (2.9%), where the percentages are of those energies' mean size.", "method": "Plane-wave PAW DFT in our DFT code. rev-vdW-DF2 made the structures and vibrations, from starts that learned potentials proposed, and r²SCAN+rVV10, optB88-vdW and RPBE are single points on those structures. optB88-vdW is close kin to rev-vdW-DF2, so their agreement shows little. RPBE has no dispersion, so it binds large fragments too weakly, to the slab and to each other. A star marks what is adsorbed. Energies are electronic, with no zero-point energy unless they say so. PET-MAD ran with D3 dispersion. The slab is Ir150, with its lowest 100 atoms held, in a cell of 1.61 nm² by 32.5 Å, with a dipole correction. Its k-mesh is 2×2 shifted for structures and 3×3 shifted for energies, which are extrapolated from a Gaussian smearing of 0.2 eV. Each energy had a search for lower electronic states. rev-vdW-DF2's also tested for a magnet, and the other methods have spin only where it found one. In a bond or a structure the slab's atoms are marked (s) and the layer's (l), and z is from the slab's highest atom under the layer alone. Atoms count as bonded within 1.22 times the sum of their covalent radii plus 0.1 Å, and hollows of different stacking aren't told apart. Wavenumbers are with the slab held still, so by the reduced mass the stretch of a bond to one of its atoms is too low, by up to about half where that atom is much the lighter. The layer is held still too, so the stretch of a heavy atom's bond to one of its light atoms can be several times too low. The layer's copies are spectators, and whatever the equation names is added to them. Every structure has that same count, which stay whole on the slab but are arranged anew, and its energy is taken against the layer alone, as its own search arranged it, which needn't be the lowest way. What is added can squeeze the spectators into the rest of a small cell, which can cost more than on a wide face at this coverage. Only a metal atom that is added, bare or in a complex, may bond to spectators, and not if one of its ligands is their like. Any other bond to one counts as another species, and so as another step. Whether such a layer would form, or last at a process's temperature, isn't tested here. Each reactant and product is at its lowest found, in a cell of its own with the whole layer. But Ir(EtCp)(chd)* was sought by landing the free molecule, so a lower form may lie behind a barrier. A path may pass through such a form, and the values still count from the given one.", "the_layer_alone_in_rev-vdW-DF2": {"copies_by_their_bonds": {"N to 3 Ir": 6}}, "search": "The learned potential PET-MAD began 18 scans and 40 guesses with the bonds half made, tried tops in 64 further arrangements of the spectators, and refined the lowest. DFT tried 3 of its lowest paths, and a lower one may exist. Moves between sites, of the spectators too, are taken to be faster than the step.", "known_errors": ["Against 15 barriers of small molecules on Ru, Rh, Ir and NiAl, derived from measurements (three are those of functionals that match molecular beams, one of them RPBE), the mean absolute error was 0.41 eV (46% of the mean size) in rev-vdW-DF2, 0.50 (55%) in r²SCAN+rVV10, 0.35 (39%) in optB88-vdW and 0.16 (18%) in RPBE. On average rev-vdW-DF2 put the 7 from the gas 0.56 eV (77%) too low, the 5 splittings on the surface 0.29 eV (31%) too low and the 3 recombinations 0.28 eV (22%) too high. In rev-vdW-DF2, 29 differences between them of over 0.2 eV (0.87 on average) were 58% off, and 86% had the right sign. So rev-vdW-DF2 missed our pass mark (0.2 eV and 25%, with differences under 50% off and 85% right in sign). RPBE met it. Trends between faces are barely tested. No measured case had a halogen, a precursor or a large ligand, or was on Mo or a silicide.", "In all 26 whole reactions that were checked against tabulated enthalpies (of metal halides, carbonyls and RuO₄), all four methods put the way from the gaseous precursor to the film too far uphill, by a mean 1.6 to 1.9 eV a molecule (47% to 57% of the mean size). Their spread doesn't show this error, and how it's shared among the steps is unknown.", "That check is of clean faces. Among spectators only two values were checked, water's binding among O on Ru and CO's barrier to burning among O on Rh (with 0.44 of a layer, against the measured 0.5), and the mean absolute error was 0.18 eV (20% of the mean size) in rev-vdW-DF2, 0.33 (37%) in r²SCAN+rVV10, 0.18 (21%) in optB88-vdW and 0.27 (30%) in RPBE. These are too few for a pass.", "A lower arrangement may exist. A fragment that is no step's reactant has seldom had such a start.", "Of 161 random states and tops on covered faces, a search twice as long from another seed found one lower by over 0.1 eV for 29 (18%), by 1.12 eV at most, and only a higher one for 25. It found one for 1 of the 2 that had none.", "In 14 random cases with no spin in the narrower cells, VASP's r²SCAN+rVV10 gave the saddles' heights over their two ends within 0.008 eV of this program's on average (1.0% of their mean size), and 0.04 eV at worst."], "outcome": "The top is a saddle that was converged on DFT's forces, with a negative curvature along its mode. DFT relaxations from its two sides gave the structures before and after it. Those could stop at 0.05 eV/Å, so either may be a shelf and no true minimum.", "top_above_the_reactants_eV": {"covered": {"rev-vdW-DF2": 0.98, "r²SCAN+rVV10": 0.93, "optB88-vdW": 1.03, "RPBE": 1.29, "range": "0.36 eV, 34% of their mean size (0.10 eV without RPBE)"}, "clean": {"rev-vdW-DF2": 0.52, "r²SCAN+rVV10": 0.67, "optB88-vdW": 0.51, "RPBE": 0.06}}, "top_above_the_free_molecule_eV": {"covered": {"rev-vdW-DF2": 0.04, "r²SCAN+rVV10": -0.24, "optB88-vdW": -0.11, "RPBE": 1.54, "range": "1.78 eV, 369% of their mean size (0.28 eV without RPBE)", "signs": "differ"}, "clean": {"rev-vdW-DF2": -0.77, "r²SCAN+rVV10": -1.04, "optB88-vdW": -0.88, "RPBE": 0.61}}, "rise_of_the_top_from_the_clean_face_eV": {"rev-vdW-DF2": 0.81, "r²SCAN+rVV10": 0.8, "optB88-vdW": 0.77, "RPBE": 0.93, "range": "0.16 eV, 19% of their mean size (0.04 eV without RPBE)", "signs": "agree"}, "rates": {"about": "By transition-state theory, at kT/h over the highest in free energy of the top and the two sides, with no tunnelling, diffusion or count of equivalent paths. Where two fragments meet, a constant is per site, and is to be multiplied by both coverages. The adsorbate's atoms vibrate harmonically on a rigid slab, with imaginary modes and those under 50 cm⁻¹ raised to that, which understates the entropy of what is loosely bound. They leave out the layer's own vibrations and the entropy of its arrangements. The products apart have no energy here, so no rise to them is counted.", "°C": [200, 300, 400], "forward": {"rev-vdW-DF2_zero_point_change_to_the_top_eV": -0.16, "rev-vdW-DF2_prefactor_over_the_top_at_300_°C_per_s": "5.0e+12", "log10_rate_constant_per_s": {"rev-vdW-DF2": [3.9, 5.5, 6.6], "r²SCAN+rVV10": [4.4, 5.9, 7.0], "optB88-vdW": [3.3, 5.0, 6.2], "RPBE": [0.5, 2.7, 4.3], "range": [3.9, 3.2, 2.7], "range_without_RPBE": [1.1, 0.9, 0.8]}}, "from_the_gas": {"about": "Of an ideal gas that is trapped at every collision, and then either leaves or takes this step, on 15 sites a nm². It assumes a free way to where the path begins, which may be a ready hole in the layer, so the real chance may be orders of magnitude lower.", "collisions_per_site_and_s_at_10_Pa": [4200.0, 3800.0, 3500.0], "log10_chance_per_collision_if_the_way_in_is_free": {"rev-vdW-DF2": [-4.7, -4.6, -4.5], "r²SCAN+rVV10": [-1.8, -2.2, -2.5], "optB88-vdW": [-3.1, -3.3, -3.4], "RPBE": [-20.7, -17.8, -15.8], "range": [18.9, 15.6, 13.3], "range_without_RPBE": [2.9, 2.4, 2.0]}}}, "in_rev-vdW-DF2": {"apart": {"Ir(EtCp)(chd)*": "it lies clear of the slab"}, "along_the_path": {"before": {"eV_against_the_top_on_the_structures_mesh": -0.79, "parting_C24–H26_Å": 1.13, "bonded": "no bond to the slab"}, "top": {"eV_against_the_top_on_the_structures_mesh": 0.0, "parting_C24–H26_Å": 1.87, "bonded": "H to 1 Ir"}, "after": {"eV_against_the_top_on_the_structures_mesh": -0.17, "parting_C24–H26_Å": 2.67, "bonded": "H to 1 Ir"}}, "at_the_top": {"bonds_to_the_slab_Å": {"H26–Ir(s)": [1.64]}, "own_bonds_Å": {"C2–C6": 1.53, "Ir1–C9": 2.26, "C6–C9": 1.5, "Ir1–C10": 2.2, "C9–C10": 1.44, "Ir1–C12": 2.21, "C10–C12": 1.44, "Ir1–C14": 2.2, "C12–C14": 1.43, "Ir1–C16": 2.23, "C9–C16": 1.44, "C14–C16": 1.44, "Ir1–C18": 2.15, "Ir1–C20": 2.18, "C18–C20": 1.43, "Ir1–C22": 2.19, "C20–C22": 1.43, "C22–C24": 1.41, "C24–C27": 1.51, "Ir1–C30": 2.19, "C18–C30": 1.44, "C27–C30": 1.51}, "bader_charge_e": 0.44, "bader_charges_e": {"Ir1": 0.54, "C2": 0.02, "C6": 0.07, "C9": -0.06, "C10": -0.11, "C12": -0.1, "C14": -0.1, "C16": -0.1, "C18": -0.1, "C20": -0.08, "C22": -0.07, "C24": -0.03, "C27": 0.08, "C30": -0.08}, "work_function_eV": {"the_layer_alone": 4.24, "with_it": 2.7}, "wavenumbers_cm-1": "310i 23 27 37 45 55 55 77 85 112 146 159 228 245 260 314 349 357 370 386 421 425 484 527 535 559 575 579 598 623 759 774 793 804 815 820 851 859 874 876 890 894 911 932 949 967 994 1002 1026 1029 1040 1042 1051 1064 1105 1117 1170 1185 1208 1242 1278 1287 1294 1335 1354 1362 1370 1374 1400 1413 1421 1426 1438 1451 1455 1464 1815 2864 2910 2940 2950 2970 2995 3001 3012 3058 3078 3088 3107 3134 3138 3148 3160", "to_the_nearest_spectators_Å": ["H21–H(l) 2.41", "H25–H(l) 2.44", "H4–H(l) 2.51"], "structure_Å": "Ir1 0.00 0.00 5.11; C2 -3.55 -0.63 3.73; H3 -2.75 -0.27 3.07; H4 -4.50 -0.26 3.31; H5 -3.56 -1.73 3.66; C6 -3.37 -0.14 5.17; H7 -4.20 -0.53 5.80; H8 -3.46 0.96 5.21; C9 -2.08 -0.54 5.82; C10 -1.30 -1.72 5.56; H11 -1.53 -2.47 4.81; C12 -0.16 -1.75 6.45; H13 0.59 -2.53 6.50; C14 -0.21 -0.55 7.23; H15 0.51 -0.26 8.00; C16 -1.38 0.19 6.85; H17 -1.70 1.14 7.26; C18 0.60 1.90 4.31; H19 0.19 2.82 4.72; C20 -0.10 1.18 3.29; H21 -1.02 1.55 2.84; C22 0.38 -0.13 2.96; H23 -0.26 -0.79 2.37; C24 1.69 -0.54 3.30; H25 1.93 -1.60 3.26; H26 2.45 -0.52 1.60; C27 2.65 0.46 3.90; H28 3.44 -0.05 4.45; H29 3.12 1.08 3.11; C30 1.77 1.26 4.84; H31 2.23 1.70 5.73; Ir(s) 2.47 -0.50 -0.04; H(l) -3.06 2.68 2.21; H(l) 2.50 -3.74 2.24; H(l) -5.76 -2.13 2.21"}}, "notes": ["Ir(EtCp)(chd)* is bound differently on the clean face (C to 1 Ir), so the two faces' values are of unlike states.", "In RPBE the reactant lies above the free molecule at this structure, so barriers and rates from that state mean little there."], "doubts": ["The barrier to getting through the layer from the gas has no estimate here, and may be what limits this step."], "run_times": ["a search for a fragment's layers with the learned potential PET-MAD (200 atoms): 5,851 s on 16 vCPUs (AMD EPYC).", "anneals by molecular dynamics, and relaxations with a learned potential, and not DFT (162 atoms): 202 s on one shared H100.", "relaxations with a learned potential, and not DFT (162 atoms): 1 s on one shared H100.", "rev-vdW-DF2 relaxation of a slab in our DFT code, 4 runs (162 atoms): 219 to 295 s each on 16 vCPUs (AMD EPYC).", "a run of our DFT code that needed more memory, 3 runs (162 to 193 atoms): 325 to 399 s each on 16 vCPUs (AMD EPYC).", "rev-vdW-DF2 single point on a slab in our DFT code, with a search for lower electronic states, 3 runs (162 to 193 atoms): 862 to 1,192 s each on 32 vCPUs (AMD EPYC).", "a search for a fragment's poses with the learned potential PET-MAD (181 atoms): 1,815 s on 16 vCPUs (AMD EPYC).", "a search for a step's saddles with the learned potential PET-MAD, 2 runs (181 to 193 atoms): 1,929 to 3,012 s each on 16 vCPUs (AMD EPYC).", "a search for a fragment's poses among spectators with the learned potential PET-MAD (193 atoms): 760 s on 16 vCPUs (AMD EPYC).", "rev-vdW-DF2 search for a saddle and its ends in our DFT code, with the learned potential PET-MAD choosing the steps (193 atoms): 4,560 s on 16 vCPUs (AMD EPYC).", "r²SCAN+rVV10 single point on a slab in our DFT code, with a search for lower electronic states, 2 runs (162 to 193 atoms): 1,064 to 1,127 s each on 16 vCPUs (AMD EPYC, Intel Xeon).", "optB88-vdW single point on a slab in our DFT code, with a search for lower electronic states, 2 runs (162 to 193 atoms): 295 to 540 s each on 16 vCPUs (AMD EPYC, Intel Xeon).", "RPBE single point on a slab in our DFT code, with a search for lower electronic states, 2 runs (162 to 193 atoms): 247 to 405 s each on 16 vCPUs (AMD EPYC, Intel Xeon).", "rev-vdW-DF2 single point on a slab in our DFT code, with a search for lower electronic states (162 atoms): 137 s on 16 vCPUs (AMD EPYC).", "rev-vdW-DF2 force constants of an adsorbate by finite differences in our DFT code, 6 runs (193 atoms): 1,879 to 4,638 s each on 16 vCPUs (AMD EPYC, Intel Xeon)."]}